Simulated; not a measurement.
{"formula": "Rb2AuTaS4", "space_group": "Fddd", "property": "effective masses", "method": {"name": "r²SCAN+rVV10 without spin–orbit coupling or phonons, as the bare bands' conductivity masses, averaged over each edge's carriers at 300 K", "program": "The DFT code and BoltzTraP2 26.3.1", "known_error": "In our tests against HSE06 with spin–orbit coupling, r²SCAN's mean masses were 8% off for the electrons of 12 semiconductors and 13% off for the holes of nine, which were mostly too light."}, "notes": ["A carrier's mass is the harmonic mean over directions.", "The distance to the next band is the least at one k-point, among the states within 0.1 eV of the edge.", "Spin–orbit coupling on its heavy atoms can change the masses markedly.", "Coordinates of k are in the reciprocal axes of the conventional cell.", "The remaining notes are on the crystal's structure and ground state.", "The gap in r²SCAN+rVV10 is typically 20 to 30% too narrow, by our tests."], "structure": {"origin_choice": 2, "cell": {"a": 5.78, "b": 13.448, "c": 23.487}, "sites": [["Rb", "16g", 0.125, 0.125, 0.3017], ["Au", "8a", 0.125, 0.125, 0.125], ["Ta", "8b", 0.125, 0.125, 0.625], ["S", "32h", 0.0962, 0.2727, 0.8185]], "relaxed_in": "r²SCAN+rVV10", "starting_structure": "a calculated one from the Alexandria database"}, "values": {"electron_mass_mₑ": 1.5, "electron_masses_by_direction_mₑ": {"along b": 1.1, "along a": 1.6, "along c": 2.2}, "electron_density_of_states_mass_mₑ": 1.5, "effective_density_of_conduction_states_at_300_K_per_cm3": 4.4e+19, "conduction_bottom_at": "Γ", "distance_to_the_next_conduction_band_eV": 0.07, "hole_mass_mₑ": 1.3, "hole_masses_by_direction_mₑ": {"along c": 0.93, "along a": 1.0, "along b": 3.4}, "hole_density_of_states_mass_mₑ": 2.2, "effective_density_of_valence_states_at_300_K_per_cm3": 8.1e+19, "valence_top_at": "near k = (0.57, 0, 0)", "distance_to_the_next_valence_band_eV": 0.34}, "ground_state": {"method": "r²SCAN+rVV10", "program": "dft", "energy_above_hull_meV_per_atom": 41, "magnetic_order": "none"}, "run_times": {"this_property": ["r²SCAN+rVV10 single point with band energies, 5 runs (16 atoms, 20 k-points): from 15 s (bands at 40 k-points) to 47 s (bands at 320 k-points) on 16 vCPUs (Intel Xeon), summing to 2.8 min.", "BoltzTraP2, band interpolation and Boltzmann transport (16 atoms, 6 bands, 481 irreducible k-points): 6 s on 4 vCPUs (AMD EPYC).", "Together these used 44 vCPU-minutes."]}}